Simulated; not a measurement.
{"formula": "Fr2NaTlCl6", "space_group": "Fm-3m", "property": "refractive index and optical absorption", "method": {"name": "r²SCAN+rVV10 by independent particles, moved to HSE06's gap, without excitons, local fields, phonons or spin–orbit coupling", "program": "dft", "known_error": "In our tests on 54 crystals with direct gaps over 1.2 eV, it missed the refractive index measured below the gap by 3% on average, while Abbe numbers were about a quarter too high, and absorption near the edge was often only half the measured."}, "notes": ["If p, d or f levels of Tl form a band edge, spin–orbit coupling mixes them, which can brighten a weak or forbidden transition, though not one that parity forbids.", "The onsets share the error of HSE06's gap. In our tests on 150 semiconductors to which it gave 1 to 4 eV, HSE06 missed the measured gap by 0.3 eV on average, and was up to about 1 eV too narrow in ionic ones.", "The remaining notes are on the crystal's structure and ground state.", "Nearly all the compounds of Fr from which the hull is built are copies of like elements' compounds, so a missing competing phase is likelier than usual.", "The gap of a halide in r²SCAN+rVV10 is typically 25 to 35% too narrow, by our tests."], "structure": {"cell": {"a": 10.638}, "sites": [["Fr", "8c", 0.25, 0.25, 0.25], ["Na", "4a", 0, 0, 0], ["Tl", "4b", 0.5, 0.5, 0.5], ["Cl", "24e", 0.2563, 0, 0]], "relaxed_in": "r²SCAN+rVV10", "starting_structure": "a guess, made by putting other elements into another crystal's structure, with its cell estimated from like compounds, by learned potentials and a fit to DFT's volumes"}, "values": {"refractive_index_at_long_wavelengths": 1.79, "electronic_permittivity": 3.21, "refractive_index_at_589_nm": 1.84, "abbe_number": 22, "onset_of_direct_absorption_at_1_per_μm_eV": 3.38, "onset_above_band_gap_eV": 0.23, "onset_of_direct_absorption_at_10_per_μm_eV": 4.17, "direct_absorption_at_589_nm_per_μm": 0, "efficiency_of_an_ideal_solar_cell_0.5_μm_thick_by_direct_absorption_percent": 1.7}, "ground_state": {"method": "r²SCAN+rVV10", "program": "dft", "energy_above_hull_meV_per_atom": 0, "magnetic_order": "none"}, "notes_on_the_results": {"notes": ["Every transition is moved up by 0.84 eV, which makes the least direct gap 3.16 eV, as in HSE06. That is also its band gap.", "The transition across r²SCAN+rVV10's least direct gap, at Γ, is forbidden or nearly so: its Kane energy 2|p|²/m is under 0.01 eV. The first transition at that point whose mean Kane energy is 1 eV or more lies 0.22 eV higher.", "Up to 10 eV, the mean ε₂, smoothed by 0.1 eV, has peaks of 1.1 at 4.4 eV, 3.5 at 6.1 eV and 4.2 at 9.3 eV.", "Sunlight (AM1.5G) offers 1.2 mA/cm² above the band gap of 3.16 eV, of which a film 500 nm thick on a mirror, with no reflection at its front, absorbs 0.6. With only the radiative loss of a perfect absorber with that gap, a film's efficiency would be 1.7%."]}, "run_times": {"this_property": ["HSE06 single point with band energies (10 atoms, 3×3×3 k-mesh, bands at 3 k-points): 15 s on 16 vCPUs (Intel Xeon).", "r²SCAN+rVV10 single point with independent-particle optics, 2 runs (10 atoms, 4×4×4 k-mesh): 26 s (1 k-point for the optics, 20 empty bands) and 1.9 min (54 empty bands, k·p interpolation between the k-points) on 4 vCPUs (Intel Xeon).", "Together these used 13 vCPU-minutes."]}}